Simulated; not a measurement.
{"formula": "CsSbSe2", "space_group": "P2_1/c", "property": "relaxed structure and ground state", "method": {"name": "BLYP", "program": "dft", "in_general": "The crystal is relaxed with density functional theory in a plane-wave PAW code, using BLYP, a GGA functional, with spin. DFT starts from a learned potential's guess (PET-MAD or PET-OMat) where that lies near the starting structure, and from the starting structure too where the guess goes far. A few collinear magnetic orders are tried wherever a moment survives, and the relaxation keeps the starting symmetry unless such an order lowers it. All this is at 0 K, for perfectly ordered crystals, without zero-point energy, spin–orbit coupling, a Hubbard U or long-range dispersion forces."}, "structure": {"cell": {"a": 8.85, "b": 10.618, "c": 7.704, "beta": 101.67}, "sites": [["Cs", "4e", 0.1532, 0.5686, 0.2852], ["Sb", "4e", 0.3825, 0.154, 0.3429], ["Se", "4e", 0.1929, 0.2489, 0.5419], ["Se", "4e", 0.2902, 0.5738, 0.8108]], "relaxed_in": "BLYP", "starting_structure": "a measured one from the Crystallography Open Database", "before_relaxation": {"space_group": "P2_1/c", "cell": {"a": 15.47, "b": 10.161, "c": 7.422, "beta": 102.07}, "sites": [["Cs", "4e", 0.1638, 0.061, 0.2057], ["Cs", "4e", 0.3268, 0.5705, 0.2808], ["Sb", "4e", 0.0443, 0.6689, 0.1373], ["Sb", "4e", 0.4498, 0.1643, 0.3532], ["Se", "4e", 0.0854, 0.0627, 0.7108], ["Se", "4e", 0.1523, 0.7426, 0.9416], ["Se", "4e", 0.3315, 0.2482, 0.0303], ["Se", "4e", 0.4061, 0.5771, 0.8084]]}}, "values": {"volume_Å3_per_atom": 44.31, "density_g_per_cm3": 3.87, "formation_energy_eV_per_atom": -0.746, "band_gap_eV": 1.13, "least_direct_gap_eV": 1.23, "magnetic_order": "none"}, "measured": ["Measured at an unlisted temperature: a = 15.470 Å, b = 10.161 Å, c = 7.422 Å and β = 102.07° (Doklady Akademii Nauk SSSR 252, 872, 1980; COD 1540205). The relaxed volume is 24.3% larger. The relaxed crystal is more symmetric than the measured one: its cell's shape differs by strains of up to 6.4%, and its atoms are displaced by up to 0.39 Å. The measured crystal has twice as many atoms in its primitive cell."], "notes_on_the_results": {"notes": ["Relaxed CsSbSe₂: space group P2_1/c, 16 atoms in the primitive cell, 44.31 Å³ per atom, 3.87 g/cm³", "The crystal began in space group P2_1/c with 32 atoms in the primitive cell, and ended within 0.03 Å of this higher symmetry.", "Neighbours: Cs has 8 Se at 3.91 to 4.13 Å. Sb has 3 Se (1 at 2.55, 1 at 2.69 and 1 at 2.77 Å) [SbSe₃ trigonal pyramid]. Se1 has 2 Sb at 2.69 and 2.77 Å (106° apart) and 4 Cs (2 at 3.91, 1 at 4.03 and 1 at 4.07 Å). Se2 has 1 Sb at 2.55 Å and 4 Cs at 3.98 to 4.13 Å.", "The strongest bonds, judged by their lengths, form layers, and the shortest contact between those is Sb–Se at 3.62 Å.", "DFT ends in this structure both from the starting structure and from a learned potential's guess.", "Formation energy: −0.746 eV per atom, from bcc Cs (space group Im-3m), rhombohedral Sb (space group R-3m) and trigonal Se (space group P3_121).", "Magnetism: no moments survive from a start with parallel spins.", "Band gap (BLYP): 1.13 eV, indirect, from a point near k = (0.4, 0, 0.29) to the zone-boundary point k = (0.5, 0, 0). At their nearest, the two edges' k-points lie 0.24 Å⁻¹ apart. The least direct gap is 1.23 eV, at the zone-boundary point k = (0.5, 0, 0). Here k is in the reciprocal axes of the conventional cell."]}, "run_times": {"this_calculation": ["The learned potential PET-MAD, first guess at the structure, which DFT may not use (32 atoms): 12 s on 4 vCPUs (AMD EPYC).", "BLYP single point, 2 runs (32 atoms, 12 k-points, spin-polarised): 18 to 30 s each on 16 vCPUs (Intel Xeon).", "BLYP single point (16 atoms, 16 k-points, spin-polarised): 15 s on 4 vCPUs (AMD EPYC).", "BLYP relaxation, 6 runs: from 9 s (16 atoms, 60 k-points, 2 steps) to 58 s (32 atoms, 12 k-points, 11 steps) on 16 vCPUs, summing to 2.2 min.", "BLYP relaxation (16 atoms, 16 k-points, 7 steps): 26 s on 4 vCPUs (AMD EPYC).", "BLYP single point with band energies, 2 runs (16 atoms, 16 k-points): 14 s (bands at 32 k-points) and 22 s (bands at 69 k-points) on 16 vCPUs (Intel Xeon).", "Together these used 61 vCPU-minutes."]}}